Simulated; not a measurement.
{"material": "amorphous SiO₂/largely crystalline HfO₂ with an oxide layer of 50% In and 50% Na", "family": "dipole layers between amorphous silica and largely crystalline hafnia", "design": {"dopant": "Na", "codopant": "In", "share": 50}, "added_cations_1e14_per_cm2": {"In": 3.63, "Na": 3.63}, "method": "Learned potentials made this structure. NEP89 quenched the two films, and PET-MAD relaxed them, and then, with every mass set to 25 u, melted the middle of the stack at 5000 K, held it at 3200 K for 4.5 ps, cooled it to 1400 K in 9 ps and then to 100 K, and relaxed it. r²SCAN at 500 eV (PAW, Γ point, dipole correction) then relaxed it for up to 12 steps, towards 0.12 eV/Å. Atoms tagged 0 stayed where the potentials put them, and those tagged 2 moved as one body. The undoped stacks' and crystalline oxides' values were calculated beforehand in the DFT code, with the same PAW files. A threshold shift is the vacuum step of a blank, which is the same stack with a layer of HfO₂, less this stack's.", "check_against_measurements": "This method missed its check: for six elements, differences between mean shifts were 0.32 V off, where 0.25 was allowed and predicting no change gives 0.44. That supports a large change's direction, and not its size. The other quantities are unchecked. No measured shift was compared for In. No measured shift was compared for Na.", "limits": "There is no silicon channel, gate metal or fixed charge, and the layer was put at the interface by hand. The potentials have no explicit long-range electrostatics. PET-MAD's energies favour large dipoles more than r²SCAN's do, so it probably exaggerates differences between layers. The slab's free faces can set its gap. The melt's height is fixed by an assumed volume for each oxide, which the added thickness mostly repeats.", "note": "This is one small glass. Its step scatters from glass to glass by 0.6 to 1.2 V, depending on the layer, so only the mean of many is a prediction. A state's shares are as the DFT code divides it among the atoms, and another division would give other shares.", "zero_of_the_shifts": "The blank only adds HfO₂ to HfO₂, which should shift nothing, yet its vacuum step lies 0.26 ± 0.05 V from that of the stack with no layer, for an unknown cause. So the zero of these shifts is unsure by about that much, and those from the blank were mostly more negative than the measured ones.", "threshold_shift_of_all_cells_V": {"mean": -0.918, "standard_error": 0.085, "cells": 128, "mean_from_the_stack_with_no_layer": -0.653}, "r2SCAN": {"vacuum_step_hafnia_less_silica_eV": 0.145, "slab_gap_eV": 3.511, "highest_filled_state_shares": {"O": 0.93, "Si": 0.01, "Hf": 0.04, "Na": 0.01, "In": 0.01}, "lowest_empty_state_shares": {"O": 0.57, "Si": 0.06, "Hf": 0.05, "Na": 0.04, "In": 0.3}, "threshold_shift_V": -1.772, "largest_force_left_eV_per_angstrom": 0.124, "dopants": {"In": {"effective_coordination_number": 4.22, "oxygen_bond_angstrom": 2.103, "share_of_its_oxygens_on_Si": 0.47, "share_of_its_oxygens_on_Hf": 0.53}, "Na": {"effective_coordination_number": 4.49, "oxygen_bond_angstrom": 2.418, "share_of_its_oxygens_on_Si": 0.58, "share_of_its_oxygens_on_Hf": 0.47}}, "Si_O_Si_bridges": 42, "oxygens_on_one_Si": 12, "O_O_bonds": 0}, "structure_from_the_learned_potentials": {"cell_angstrom": [10.5, 10.5, 29.0], "elements": "O O O Si O Si Si Si O O O O O O Si O Si Si O O O O O O Si O Si O O Si Si Si O Si O O O Si Si O O O O O O O O Si O O O Si O Si O O O O O O Si O Si O Si O Si O Si O Si O O O O O O O Hf O O O O O O Hf Hf Hf O Hf O Hf O O Hf O O O O O O O O O O Hf O O Hf O O O O Hf O Hf Hf O O O O Hf O Hf O O Hf O O O Hf Hf O O Hf Hf Hf Hf O Hf Hf O O Hf Na O O O In O Na O In O Na Na In O O In", "tags": "1010001111111110011110001100010101011111001110111010111000000010011100001121121121221222111112221212112112221122111122222121122111112122222122211111111111111111", "positions_angstrom": [[6.009, 7.385, 11.894], [4.009, 0.845, 6.035], [0.905, 2.63, 12.795], [4.506, 9.771, 6.15], [3.148, 3.468, 6.502], [2.521, 4.906, 7.099], [3.571, 4.726, 10.017], [9.167, 2.964, 9.57], [5.006, 0.041, 12.422], [7.675, 5.446, 11.713], [8.696, 3.435, 13.288], [8.406, 7.936, 12.725], [2.357, 4.022, 10.787], [7.19, 6.185, 14.179], [4.472, 7.591, 18.829], [4.399, 2.02, 8.395], [7.486, 9.611, 6.341], [4.686, 2.143, 9.967], [2.351, 10.02, 12.191], [3.505, 1.48, 10.848], [7.613, 10.384, 11.897], [7.993, 0.663, 6.2], [10.472, 0.589, 6.584], [8.596, 8.468, 5.927], [6.162, 0.15, 11.315], [4.162, 5.97, 10.821], [9.773, 7.464, 6.483], [3.448, 8.718, 5.439], [9.188, 4.302, 8.612], [3.494, 0.704, 12.305], [3.411, 1.947, 7.097], [7.31, 6.734, 12.678], [0.634, 7.739, 5.593], [0.94, 3.658, 11.588], [2.069, 1.305, 7.756], [9.956, 10.086, 12.812], [1.881, 7.476, 12.673], [8.848, 9.317, 11.972], [1.242, 6.087, 13.256], [7.976, 3.207, 10.632], [2.666, 6.396, 6.391], [0.243, 10.16, 8.98], [9.153, 8.765, 10.438], [4.865, 3.745, 10.112], [0.537, 5.19, 12.086], [9.349, 5.873, 6.41], [5.876, 9.553, 10.173], [2.251, 8.54, 11.507], [1.198, 8.191, 10.307], [8.902, 1.745, 8.478], [6.077, 1.499, 10.432], [9.834, 4.478, 7.124], [3.719, 8.396, 10.836], [7.634, 3.832, 12.144], [0.056, 2.996, 10.36], [1.863, 9.152, 7.279], [10.144, 7.732, 8.06], [6.03, 9.548, 5.568], [9.42, 3.087, 6.318], [0.948, 4.583, 7.272], [9.185, 1.55, 6.878], [3.348, 5.159, 8.456], [4.945, 7.37, 10.67], [7.209, 9.273, 7.904], [2.166, 7.961, 6.164], [3.008, 4.076, 19.127], [10.412, 8.649, 9.435], [6.204, 3.404, 12.766], [1.078, 0.036, 7.64], [4.611, 9.432, 7.747], [5.838, 8.989, 8.702], [5.655, 7.423, 9.09], [10.049, 4.353, 16.07], [2.358, 5.241, 14.09], [1.638, 4.254, 23.509], [3.362, 1.71, 13.522], [5.166, 6.273, 18.089], [4.077, 0.745, 23.559], [9.751, 0.889, 18.338], [0.624, 7.738, 19.851], [1.673, 2.507, 21.552], [7.961, 1.232, 14.866], [1.637, 0.754, 23.505], [6.889, 7.748, 23.51], [0.531, 0.716, 19.933], [5.514, 4.248, 22.036], [0.266, 4.25, 22.034], [8.182, 5.997, 23.134], [0.493, 4.257, 19.885], [6.937, 2.548, 19.423], [8.741, 9.729, 17.94], [1.772, 5.831, 19.297], [9.231, 7.86, 16.208], [4.079, 4.247, 23.56], [5.514, 0.746, 22.037], [9.327, 0.75, 23.561], [0.76, 9.492, 17.931], [1.675, 9.498, 21.552], [8.222, 7.662, 19.35], [9.33, 4.249, 23.559], [6.228, 9.847, 17.726], [3.124, 7.319, 19.71], [9.646, 2.502, 21.744], [5.327, 2.524, 18.039], [0.443, 0.89, 15.356], [8.181, 9.497, 23.135], [9.651, 9.502, 21.746], [4.398, 2.497, 21.746], [7.247, 9.616, 19.406], [8.013, 5.492, 17.535], [6.924, 5.999, 21.55], [9.649, 5.999, 21.74], [8.315, 0.859, 19.784], [4.336, 4.283, 17.362], [5.723, 7.885, 19.862], [9.567, 4.153, 18.148], [8.18, 2.499, 23.136], [4.399, 9.496, 21.744], [6.925, 9.493, 21.553], [6.889, 4.251, 23.506], [1.639, 7.748, 23.503], [4.648, 0.523, 17.972], [1.675, 5.996, 21.547], [9.81, 7.968, 18.085], [2.685, 3.531, 16.235], [4.399, 5.996, 21.743], [0.263, 0.752, 22.036], [5.783, 0.723, 19.917], [2.969, 0.786, 19.205], [5.785, 4.298, 19.885], [2.029, 9.371, 19.423], [1.863, 2.474, 19.494], [9.331, 7.747, 23.556], [8.411, 2.45, 17.874], [0.266, 7.748, 22.031], [5.517, 7.746, 22.036], [2.93, 5.996, 23.132], [2.929, 2.498, 23.135], [4.079, 7.746, 23.56], [7.036, 5.891, 19.317], [2.93, 9.495, 23.134], [6.923, 2.497, 21.553], [6.886, 0.747, 23.506], [1.444, 5.124, 15.943], [4.141, 3.975, 13.561], [2.72, 5.857, 17.316], [3.806, 0.718, 16.288], [3.828, 8.999, 18.251], [9.777, 1.571, 13.77], [0.289, 6.454, 14.529], [0.26, 9.032, 14.753], [0.528, 2.527, 18.009], [8.758, 6.004, 15.5], [8.262, 4.266, 19.713], [7.593, 9.734, 15.889], [7.0, 5.233, 9.471], [2.312, 1.62, 15.299], [0.269, 6.006, 17.897], [5.463, 4.028, 15.756], [6.817, 2.854, 14.76]]}, "structure_after_r2SCAN": {"cell_angstrom": [10.5, 10.5, 29.0], "elements": "O O O Si O Si Si Si O O O O O O Si O Si Si O O O O O O Si O Si O O Si Si Si O Si O O O Si Si O O O O O O O O Si O O O Si O Si O O O O O O Si O Si O Si O Si O Si O Si O O O O O O O Hf O O O O O O Hf Hf Hf O Hf O Hf O O Hf O O O O O O O O O O Hf O O Hf O O O O Hf O Hf Hf O O O O Hf O Hf O O Hf O O O Hf Hf O O Hf Hf Hf Hf O Hf Hf O O Hf Na O O O In O Na O In O Na Na In O O In", "tags": "1010001111111110011110001100010101011111001110111010111000000010011100001121121121221222111112221212112112221122111122222121122111112122222122211111111111111111", "positions_angstrom": [[5.96, 7.4, 11.861], [4.009, 0.845, 6.035], [0.785, 2.574, 12.591], [4.506, 9.771, 6.15], [3.148, 3.468, 6.502], [2.521, 4.906, 7.099], [3.661, 4.68, 9.982], [9.275, 2.942, 9.548], [5.128, 0.1, 12.387], [7.624, 5.44, 11.651], [8.71, 3.725, 13.491], [8.344, 7.959, 12.661], [2.544, 3.816, 10.715], [7.183, 6.194, 14.103], [4.815, 7.306, 18.258], [4.399, 2.02, 8.395], [7.486, 9.611, 6.341], [4.809, 2.161, 9.925], [2.449, 9.989, 12.091], [3.654, 1.43, 10.77], [7.74, 10.43, 11.779], [7.993, 0.663, 6.2], [10.472, 0.589, 6.584], [8.596, 8.468, 5.927], [6.271, 0.205, 11.255], [4.133, 5.951, 10.813], [9.773, 7.464, 6.483], [3.448, 8.718, 5.439], [9.188, 4.302, 8.612], [3.584, 0.675, 12.224], [3.411, 1.947, 7.097], [7.255, 6.742, 12.625], [0.634, 7.739, 5.593], [1.053, 3.552, 11.374], [2.069, 1.305, 7.756], [10.094, 9.965, 12.673], [2.018, 7.435, 12.513], [8.891, 9.284, 11.892], [1.485, 5.948, 12.929], [8.289, 3.163, 10.788], [2.666, 6.396, 6.391], [0.243, 10.16, 8.98], [9.148, 8.682, 10.377], [5.017, 3.777, 10.023], [0.706, 5.132, 11.741], [9.349, 5.873, 6.41], [5.918, 9.596, 10.145], [2.311, 8.539, 11.376], [1.228, 8.178, 10.223], [8.902, 1.745, 8.478], [6.224, 1.536, 10.329], [9.834, 4.478, 7.124], [3.742, 8.403, 10.646], [7.716, 3.858, 12.192], [0.28, 2.922, 10.068], [1.863, 9.152, 7.279], [10.144, 7.732, 8.06], [6.03, 9.548, 5.568], [9.42, 3.087, 6.318], [0.948, 4.583, 7.272], [9.185, 1.55, 6.878], [3.348, 5.159, 8.456], [4.932, 7.337, 10.628], [7.209, 9.273, 7.904], [2.166, 7.961, 6.164], [3.35, 3.738, 18.712], [10.421, 8.641, 9.407], [6.366, 3.15, 12.666], [1.078, 0.036, 7.64], [4.611, 9.432, 7.747], [5.838, 8.989, 8.702], [5.655, 7.423, 9.09], [10.525, 3.919, 15.569], [2.665, 5.099, 13.64], [1.969, 3.894, 22.876], [3.255, 1.698, 13.372], [5.568, 6.025, 17.528], [4.408, 0.384, 22.926], [10.153, 0.536, 17.537], [0.965, 7.388, 19.244], [2.004, 2.147, 20.919], [8.093, 0.949, 14.486], [1.968, 0.394, 22.872], [7.22, 7.388, 22.877], [0.886, 0.302, 19.234], [5.845, 3.888, 21.403], [0.597, 3.89, 21.4], [8.514, 5.637, 22.5], [0.82, 3.918, 19.275], [7.35, 2.152, 18.76], [9.129, 9.354, 17.334], [2.119, 5.539, 18.772], [9.437, 7.43, 15.675], [4.41, 3.886, 22.927], [5.845, 0.386, 21.404], [9.658, 0.389, 22.928], [1.172, 9.023, 17.217], [2.006, 9.138, 20.918], [8.57, 7.302, 18.761], [9.661, 3.888, 22.926], [6.584, 9.454, 17.102], [3.496, 7.027, 19.185], [9.977, 2.141, 21.11], [5.822, 2.08, 17.318], [0.466, 0.616, 15.319], [8.512, 9.136, 22.502], [9.982, 9.142, 21.113], [4.728, 2.136, 21.113], [7.619, 9.282, 18.78], [8.405, 5.102, 16.959], [7.255, 5.639, 20.917], [9.98, 5.639, 21.107], [8.673, 0.54, 19.064], [4.751, 4.081, 17.136], [6.071, 7.601, 19.273], [9.96, 3.794, 17.59], [8.51, 2.138, 22.503], [4.73, 9.135, 21.11], [7.256, 9.133, 20.919], [7.22, 3.89, 22.873], [1.97, 7.387, 22.87], [5.024, 0.153, 17.356], [2.006, 5.635, 20.914], [10.137, 7.588, 17.466], [3.027, 3.284, 15.876], [4.73, 5.636, 21.11], [0.594, 0.392, 21.403], [6.133, 0.358, 19.29], [3.356, 0.454, 18.597], [6.052, 3.958, 19.06], [2.35, 9.048, 18.786], [2.236, 2.102, 18.912], [9.662, 7.387, 22.923], [8.812, 2.137, 17.194], [0.597, 7.388, 21.398], [5.848, 7.386, 21.403], [3.261, 5.636, 22.499], [3.26, 2.138, 22.501], [4.41, 7.386, 22.927], [7.419, 5.564, 18.7], [3.262, 9.135, 22.501], [7.254, 2.137, 20.92], [7.217, 0.387, 22.873], [1.815, 4.865, 15.53], [4.376, 3.74, 13.547], [3.142, 5.582, 16.915], [3.991, 0.313, 15.756], [4.155, 8.666, 17.638], [9.916, 1.444, 13.672], [0.536, 6.168, 14.206], [0.55, 8.744, 14.475], [0.96, 2.188, 17.418], [9.031, 5.531, 14.917], [8.574, 3.893, 19.129], [7.844, 9.107, 15.251], [7.062, 5.231, 9.433], [2.386, 1.393, 15.236], [0.66, 5.659, 17.298], [5.743, 3.936, 15.45], [6.976, 2.561, 14.73]]}, "run_times": ["melt and quench of 2 cells with the learned potential PET-MAD, 64 runs (160 atoms): 1,886 to 6,805 s each on 4 vCPUs (AMD EPYC, Intel Xeon).", "r²SCAN relaxation, 128 runs (160 atoms): 115 to 591 s each on 16 vCPUs (AMD EPYC, Intel Xeon).", "HSE06 single point, 4 runs (160 atoms): 429 to 851 s each on 16 vCPUs (AMD EPYC, Intel Xeon)."]}